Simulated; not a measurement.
{"formula": "MgHgTe2", "space_group": "I-42d", "property": "infrared spectrum", "method": {"name": "r²SCAN+rVV10, from the harmonic vibrations at Γ and the Born charges, with the response to a field in r²SCAN", "program": "dft", "known_error": "In our tests of r²SCAN on 200 measured infrared and Raman lines of 41 crystals, half of the frequencies were within 1.6% and nine in ten within 7%, soft ones worst, but no intensity was compared with a measurement."}, "notes": ["By symmetry, the optical modes are A1 + 3B1, seen in Raman spectra alone; 3B2 + 6E, seen in both Raman and infrared spectra; and 2A2, seen in neither.", "Only a few kinds of bond are examined in naming a mode's motion, so it may also stretch others.", "The lines are at their harmonic, transverse frequencies. Stability away from Γ wasn't calculated. Intensities are areas, averaged over directions and for a mole of the formula as it's written. A relative one has the largest as 100, and is null where symmetry forbids the line. Brackets give the direction of the field that is absorbed. Only the main shares of the kinetic energy are given.", "The values leave out spin–orbit coupling.", "The remaining notes are on the crystal's structure and ground state.", "The gap in r²SCAN+rVV10 is typically 20 to 30% too narrow, by our tests.", "With spin–orbit coupling a gap in r²SCAN+rVV10 is usually too narrow, so it needn't be nearer the real one than the gap without."], "values": {"infrared_active_lines": 9, "strongest_line_cm-1": 249, "its_intensity_km_per_mol": 408, "total_intensity_km_per_mol": 805, "highest_polar_longitudinal_frequency_cm-1": 269, "lines": [{"frequency_cm-1": 23, "symmetry": "E (⊥ c)", "relative_intensity": 0, "raman_active": true, "kinetic_energy": "Hg 72%, Te 26%"}, {"frequency_cm-1": 37, "symmetry": "B2 (∥ c)", "relative_intensity": 3, "raman_active": true, "kinetic_energy": "Te 52%, Hg 36%"}, {"frequency_cm-1": 38, "symmetry": "B1", "relative_intensity": null, "raman_active": true, "kinetic_energy": "Hg 69%, Te 27%"}, {"frequency_cm-1": 54, "symmetry": "E (⊥ c)", "relative_intensity": 5, "raman_active": true, "kinetic_energy": "Te 66%, Hg 21%"}, {"frequency_cm-1": 107, "symmetry": "E (⊥ c)", "relative_intensity": 21, "raman_active": true, "kinetic_energy": "Te 53%, Hg 44%", "motion": "stretches Hg–Te"}, {"frequency_cm-1": 119, "symmetry": "A2", "relative_intensity": null, "raman_active": false, "kinetic_energy": "Te 100%"}, {"frequency_cm-1": 119, "symmetry": "A1", "relative_intensity": null, "raman_active": true, "kinetic_energy": "Te 100%"}, {"frequency_cm-1": 125, "symmetry": "B1", "relative_intensity": null, "raman_active": true, "kinetic_energy": "Te 66%, Hg 31%", "motion": "stretches Hg–Te"}, {"frequency_cm-1": 127, "symmetry": "A2", "relative_intensity": null, "raman_active": false, "kinetic_energy": "Te 100%"}, {"frequency_cm-1": 127, "symmetry": "B2 (∥ c)", "relative_intensity": 16, "raman_active": true, "kinetic_energy": "Te 77%, Hg 22%", "motion": "stretches Hg–Te"}, {"frequency_cm-1": 128, "symmetry": "E (⊥ c)", "relative_intensity": 8, "raman_active": true, "kinetic_energy": "Te 78%, Hg 22%", "motion": "stretches Hg–Te"}, {"frequency_cm-1": 242, "symmetry": "E (⊥ c)", "relative_intensity": 4, "raman_active": true, "kinetic_energy": "Mg 88%", "motion": "stretches Mg–Te"}, {"frequency_cm-1": 249, "symmetry": "E (⊥ c)", "relative_intensity": 100, "raman_active": true, "kinetic_energy": "Mg 88%", "motion": "stretches Mg–Te"}, {"frequency_cm-1": 251, "symmetry": "B2 (∥ c)", "relative_intensity": 41, "raman_active": true, "kinetic_energy": "Mg 82%, Te 18%", "motion": "stretches Mg–Te"}, {"frequency_cm-1": 261, "symmetry": "B1", "relative_intensity": null, "raman_active": true, "kinetic_energy": "Mg 92%", "motion": "stretches Mg–Te"}]}, "structure": {"cell": {"a": 6.464, "c": 13.029}, "sites": [["Mg", "4a", 0, 0, 0], ["Hg", "4b", 0, 0, 0.5], ["Te", "8d", 0.2431, 0.25, 0.125]], "relaxed_in": "r²SCAN+rVV10", "starting_structure": "a calculated one from the Alexandria database"}, "ground_state": {"method": "r²SCAN+rVV10", "program": "dft", "energy_above_hull_meV_per_atom": 15, "magnetic_order": "none"}, "notes_on_the_results": {"notes": ["The Born charges, as means over directions and each element's atoms, are 1.93 for Mg, 2.65 for Hg and −2.29 for Te."]}, "run_times": {"this_property": ["r²SCAN+rVV10 finite-difference Γ-point phonons with their ground state (8 atoms, 75 k-points): 50 s on 16 vCPUs (AMD EPYC).", "r²SCAN DFPT permittivity and Born charges with their ground state (8 atoms, 75 k-points, further k-points of its own for the field's response): 27 s on 16 vCPUs (AMD EPYC).", "Together these used 21 vCPU-minutes."]}}